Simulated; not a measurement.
{"material": "amorphous SiO₂/largely crystalline HfO₂ with an oxide layer of 50% Mg and 50% Sr, at 10.9×10¹⁴ cations/cm²", "family": "thinner and thicker dipole layers between amorphous silica and largely crystalline hafnia", "design": {"dopant": "Mg", "codopant": "Sr", "share": 50, "cations": 12}, "added_cations_1e14_per_cm2": {"Mg": 5.44, "Sr": 5.44}, "method": "Learned potentials made this structure. NEP89 quenched the two films, and PET-MAD relaxed them, and then, with every mass set to 25 u, melted the middle of the stack at 5000 K, held it at 3200 K for 4.5 ps, cooled it to 1400 K in 9 ps and then to 100 K, and relaxed it. r²SCAN at 500 eV (PAW, Γ point, dipole correction) then relaxed it for up to 12 steps, towards 0.12 eV/Å. Atoms tagged 0 stayed where the potentials put them, and those tagged 2 moved as one body. The undoped stacks' and crystalline oxides' values were calculated beforehand in the DFT code, with the same PAW files. A threshold shift is the vacuum step of a blank, which is the same stack with a layer of HfO₂, less this stack's. The blank's layer has as many cations as this one. What HSE06 adds to the blank is taken from a blank with eight. No cell was tested for whether bonds still join the silica to the hafnia.", "check_against_measurements": "At this dose the method failed its check. With La, Al and Y, mean shifts from the blank were 0.37 V off, where predicting no shift gives 0.29, though the three came out in the measured order. From the stack with no layer, which wasn't the check's zero, they were 0.20 V off. The measured values were interpolated or scaled from other doses, and the other elements and quantities are unchecked at this one. Measured with Mg alone, in other stacks: −0.2 V (Ritzenthaler et al., ICICDT 2015) and −0.5 V (Sato et al., VLSI Symposium 2008), both at unknown doses. Measured with Sr alone, in other stacks: the most negative of five caps of unknown dose (Kirsch et al., Applied Physics Letters, 2008), whose shifts were 0.25 to 0.6 V in size (Sivasubramani et al., VLSI Symposium 2007).", "limits": "There is no silicon channel, gate metal or fixed charge, and the layer was put at the interface by hand. The potentials have no explicit long-range electrostatics. PET-MAD's energies favour large dipoles more than r²SCAN's do, so it probably exaggerates differences between layers. The slab's free faces can set its gap. The melt's height is fixed by an assumed volume for each oxide, which the added thickness mostly repeats.", "note": "This is one small glass. Its step scatters from glass to glass by 0.6 to 1.2 V, depending on the layer, so only the mean of many is a prediction. A state's shares are as the DFT code divides it among the atoms, and another division would give other shares.", "zero_of_the_shifts": "The blank only adds HfO₂ to HfO₂, which should shift nothing, yet its vacuum step lies 0.41 ± 0.05 V from that of the stack with no layer, for an unknown cause. So the zero of these shifts is unsure by about that much, and those from the blank were mostly more negative than the measured ones.", "threshold_shift_of_all_cells_V": {"mean": -1.234, "standard_error": 0.091, "cells": 128, "mean_from_the_stack_with_no_layer": -0.824}, "r2SCAN": {"vacuum_step_hafnia_less_silica_eV": -1.585, "slab_gap_eV": 3.595, "highest_filled_state_shares": {"Si": 0.04, "O": 0.94, "Hf": 0.0, "Sr": 0.02, "Mg": 0.0}, "lowest_empty_state_shares": {"Si": 0.0, "O": 0.4, "Hf": 0.6, "Sr": 0.0, "Mg": 0.0}, "threshold_shift_V": -0.259, "largest_force_left_eV_per_angstrom": 0.115, "dopants": {"Mg": {"effective_coordination_number": 4.08, "oxygen_bond_angstrom": 2.003, "share_of_its_oxygens_on_Si": 0.64, "share_of_its_oxygens_on_Hf": 0.5}, "Sr": {"effective_coordination_number": 5.45, "oxygen_bond_angstrom": 2.547, "share_of_its_oxygens_on_Si": 0.79, "share_of_its_oxygens_on_Hf": 0.43}}, "Si_O_Si_bridges": 36, "oxygens_on_one_Si": 24, "O_O_bonds": 0}, "structure_from_the_learned_potentials": {"cell_angstrom": [10.5, 10.5, 30.0], "elements": "Si O O O O Si O Si O O O O O O O O Si O O O O Si Si O Si Si Si Si O O O O O O O O O Si O O O Si Si O O O Si O Si Si Si Si O O Si O O O O O O O Si Si O O Si Si O Si O O Hf O O O Hf O O Hf O Hf Hf Hf O O O Hf Hf Hf O O O O O O O O O O O Hf O Hf Hf O O O Hf Hf O Hf O Hf O O O O O Hf Hf O O O O O Hf O O O O Hf Hf O Hf O O O O O O O Hf Hf O O Sr Mg Sr Mg O O O Sr O O O O Sr O Mg Sr Sr Mg O Mg O Mg", "tags": "111110011001101000000000011101110111111111001001100110110110101100000001212111111121211212121212122122221121111111212222212221112212211122221222111111111111111111111111", "positions_angstrom": [[10.151, 9.3, 15.113], [3.468, 5.498, 11.599], [6.828, 8.857, 15.332], [1.122, 6.805, 12.316], [4.188, 0.084, 10.569], [8.188, 0.898, 6.965], [1.486, 5.811, 5.316], [2.794, 0.339, 11.358], [1.373, 4.201, 12.028], [5.612, 6.841, 7.313], [10.018, 4.666, 8.575], [7.112, 4.994, 11.975], [10.146, 2.262, 11.93], [2.063, 1.444, 7.936], [8.69, 8.798, 10.608], [3.98, 1.221, 5.987], [5.26, 0.381, 6.558], [0.76, 6.857, 7.631], [5.217, 0.581, 8.159], [10.128, 4.132, 6.069], [8.543, 2.496, 7.292], [6.962, 6.324, 8.111], [1.515, 7.2, 6.225], [6.756, 0.891, 6.153], [4.861, 9.972, 9.267], [1.886, 5.668, 11.478], [6.874, 4.228, 10.517], [5.684, 10.02, 15.379], [9.312, 0.175, 5.991], [9.155, 9.72, 16.385], [7.732, 6.168, 14.135], [7.227, 3.491, 14.194], [3.102, 7.544, 6.439], [8.116, 0.901, 11.1], [5.582, 3.284, 10.643], [0.93, 10.183, 15.771], [6.264, 9.444, 9.904], [0.644, 4.049, 15.733], [1.649, 10.45, 10.2], [10.245, 1.556, 9.452], [6.624, 5.445, 9.447], [5.548, 4.125, 17.325], [1.259, 4.335, 6.03], [4.125, 8.691, 8.574], [1.486, 5.822, 9.904], [7.865, 5.227, 7.246], [2.407, 1.551, 6.306], [9.504, 4.535, 13.097], [0.186, 3.463, 12.831], [0.943, 5.465, 8.452], [9.067, 4.085, 7.324], [7.786, 9.145, 9.345], [2.703, 9.671, 12.544], [0.387, 9.993, 7.855], [9.142, 2.0, 10.644], [2.827, 1.818, 11.828], [1.448, 0.438, 5.61], [8.272, 3.368, 10.246], [5.096, 8.338, 12.792], [7.754, 7.709, 8.544], [9.635, 4.529, 16.016], [8.077, 10.421, 8.31], [7.909, 4.719, 13.415], [3.759, 8.761, 13.56], [0.643, 8.482, 5.673], [5.111, 9.277, 6.234], [0.287, 9.986, 6.232], [4.492, 8.036, 7.117], [2.027, 2.975, 5.572], [0.948, 0.635, 8.856], [1.867, 4.512, 7.533], [3.055, 7.482, 14.283], [8.434, 9.789, 23.145], [2.007, 4.661, 19.544], [4.553, 9.782, 24.632], [1.638, 5.295, 15.501], [10.229, 1.091, 20.576], [9.367, 4.766, 19.087], [3.349, 6.492, 21.057], [7.126, 0.712, 20.194], [7.735, 6.959, 17.287], [5.322, 7.873, 20.552], [0.599, 1.027, 24.242], [0.311, 9.752, 17.842], [7.319, 1.04, 22.862], [8.656, 6.343, 20.998], [4.578, 3.401, 13.299], [5.851, 1.035, 24.256], [7.622, 6.002, 19.127], [3.191, 6.273, 23.151], [3.134, 9.659, 21.052], [1.744, 9.775, 24.67], [0.66, 6.893, 20.45], [4.553, 6.276, 24.633], [4.083, 7.883, 19.069], [1.746, 6.272, 24.67], [0.658, 2.798, 20.586], [6.999, 6.288, 24.684], [1.748, 2.773, 24.669], [0.058, 1.122, 18.558], [4.603, 4.532, 22.668], [0.602, 8.025, 24.247], [4.6, 1.03, 22.67], [0.6, 4.525, 24.246], [5.322, 2.713, 14.906], [4.321, 4.412, 18.351], [4.556, 2.784, 24.625], [9.432, 8.471, 18.524], [7.514, 8.992, 17.415], [2.223, 8.15, 20.022], [1.118, 2.93, 16.816], [4.047, 0.953, 20.474], [5.83, 5.846, 20.217], [0.186, 4.841, 20.502], [9.846, 1.039, 22.659], [3.471, 2.834, 21.063], [9.851, 8.034, 22.663], [4.604, 8.024, 22.674], [9.804, 9.788, 24.617], [5.85, 4.535, 24.258], [8.437, 6.288, 23.151], [10.353, 7.671, 15.282], [7.322, 8.036, 22.866], [6.999, 2.786, 24.678], [6.996, 9.786, 24.675], [8.626, 9.935, 21.075], [3.944, 4.682, 20.311], [3.043, 1.184, 18.785], [2.073, 1.025, 22.854], [9.805, 6.283, 24.624], [0.592, 9.6, 20.208], [8.435, 2.789, 23.147], [3.189, 9.776, 23.153], [5.644, 9.938, 20.688], [9.482, 8.168, 20.491], [4.178, 9.666, 14.855], [9.848, 4.537, 22.662], [2.077, 8.023, 22.861], [7.321, 4.542, 22.867], [2.073, 4.524, 22.856], [8.491, 2.16, 20.736], [9.807, 2.785, 24.619], [5.852, 8.032, 24.26], [3.189, 2.776, 23.148], [1.761, 8.406, 18.083], [5.089, 4.752, 15.893], [0.253, 8.901, 11.576], [1.258, 6.746, 14.253], [4.968, 5.849, 13.479], [4.561, 1.262, 17.505], [7.126, 8.045, 19.529], [0.722, 3.004, 14.339], [3.72, 1.82, 15.769], [3.225, 6.631, 16.893], [5.647, 10.155, 17.021], [6.12, 0.824, 14.483], [6.942, 4.539, 18.001], [5.945, 2.581, 16.972], [6.032, 1.283, 11.931], [7.833, 0.277, 18.471], [3.758, 3.524, 11.566], [8.615, 2.777, 17.514], [7.538, 8.425, 12.889], [1.852, 1.517, 15.489], [5.604, 1.833, 19.611], [1.696, 2.673, 18.707], [9.691, 9.588, 13.625], [8.844, 6.326, 15.778]]}, "structure_after_r2SCAN": {"cell_angstrom": [10.5, 10.5, 30.0], "elements": "Si O O O O Si O Si O O O O O O O O Si O O O O Si Si O Si Si Si Si O O O O O O O O O Si O O O Si Si O O O Si O Si Si Si Si O O Si O O O O O O O Si Si O O Si Si O Si O O Hf O O O Hf O O Hf O Hf Hf Hf O O O Hf Hf Hf O O O O O O O O O O O Hf O Hf Hf O O O Hf Hf O Hf O Hf O O O O O Hf Hf O O O O O Hf O O O O Hf Hf O Hf O O O O O O O Hf Hf O O Sr Mg Sr Mg O O O Sr O O O O Sr O Mg Sr Sr Mg O Mg O Mg", "tags": "111110011001101000000000011101110111111111001001100110110110101100000001212111111121211212121212122122221121111111212222212221112212211122221222111111111111111111111111", "positions_angstrom": [[10.342, 9.719, 14.966], [3.566, 5.696, 11.471], [6.866, 9.314, 15.231], [1.248, 6.918, 12.283], [4.182, 0.128, 10.532], [8.188, 0.898, 6.965], [1.486, 5.811, 5.316], [2.822, 0.475, 11.335], [1.505, 4.302, 11.921], [5.612, 6.841, 7.313], [10.018, 4.666, 8.575], [7.156, 5.108, 11.933], [10.206, 2.411, 11.913], [2.063, 1.444, 7.936], [8.738, 8.876, 10.559], [3.98, 1.221, 5.987], [5.26, 0.381, 6.558], [0.76, 6.857, 7.631], [5.217, 0.581, 8.159], [10.128, 4.132, 6.069], [8.543, 2.496, 7.292], [6.962, 6.324, 8.111], [1.515, 7.2, 6.225], [6.756, 0.891, 6.153], [4.861, 9.972, 9.267], [1.981, 5.793, 11.414], [6.91, 4.282, 10.523], [5.717, 10.471, 15.287], [9.312, 0.175, 5.991], [9.278, 10.182, 16.164], [7.955, 6.576, 13.911], [7.41, 3.931, 14.291], [3.102, 7.544, 6.439], [8.142, 0.949, 11.233], [5.605, 3.36, 10.608], [1.069, 10.665, 15.625], [6.272, 9.458, 9.901], [0.79, 4.455, 15.59], [1.68, 10.538, 10.203], [10.225, 1.531, 9.473], [6.637, 5.472, 9.442], [5.652, 4.678, 17.178], [1.259, 4.335, 6.03], [4.125, 8.691, 8.574], [1.489, 5.908, 9.869], [7.865, 5.227, 7.246], [2.407, 1.551, 6.306], [9.603, 4.78, 12.897], [0.255, 3.669, 12.73], [0.943, 5.465, 8.452], [9.067, 4.085, 7.324], [7.786, 9.146, 9.321], [2.699, 9.854, 12.539], [0.387, 9.993, 7.855], [9.159, 2.03, 10.694], [2.971, 1.955, 11.786], [1.448, 0.438, 5.61], [8.273, 3.372, 10.247], [5.201, 8.778, 12.741], [7.754, 7.709, 8.544], [9.804, 5.009, 15.851], [8.077, 10.421, 8.31], [8.051, 5.054, 13.332], [3.855, 9.106, 13.538], [0.643, 8.482, 5.673], [5.111, 9.277, 6.234], [0.287, 9.986, 6.232], [4.492, 8.036, 7.117], [2.027, 2.975, 5.572], [0.948, 0.635, 8.856], [1.867, 4.512, 7.533], [3.229, 7.796, 14.252], [8.508, 10.494, 22.965], [2.11, 5.364, 19.344], [4.628, 10.487, 24.451], [1.83, 5.646, 15.34], [10.322, 1.756, 20.381], [9.481, 5.423, 18.921], [3.434, 7.184, 20.888], [7.232, 1.325, 19.939], [7.883, 7.495, 17.102], [5.404, 8.54, 20.366], [0.674, 1.733, 24.062], [0.377, 10.347, 17.673], [7.393, 1.745, 22.682], [8.72, 7.018, 20.828], [4.71, 3.77, 13.201], [5.925, 1.74, 24.076], [7.718, 6.616, 18.951], [3.266, 6.978, 22.971], [3.221, 10.345, 20.885], [1.819, 10.48, 24.489], [0.749, 7.553, 20.313], [4.628, 6.982, 24.453], [4.163, 8.548, 18.901], [1.82, 6.978, 24.49], [0.752, 3.467, 20.402], [7.073, 6.994, 24.503], [1.823, 3.479, 24.489], [0.096, 1.721, 18.384], [4.678, 5.238, 22.488], [0.676, 8.731, 24.066], [4.674, 1.735, 22.49], [0.675, 5.23, 24.065], [5.472, 3.141, 14.806], [4.423, 4.996, 18.197], [4.631, 3.49, 24.444], [9.514, 9.06, 18.367], [7.62, 9.525, 17.241], [2.308, 8.823, 19.866], [1.276, 3.386, 16.698], [4.163, 1.627, 20.325], [5.904, 6.497, 20.047], [0.293, 5.518, 20.323], [9.921, 1.745, 22.478], [3.57, 3.524, 20.879], [9.925, 8.739, 22.482], [4.678, 8.73, 22.493], [9.878, 10.494, 24.436], [5.925, 5.24, 24.078], [8.511, 6.994, 22.971], [10.57, 8.103, 15.214], [7.396, 8.742, 22.685], [7.074, 3.491, 24.498], [7.071, 10.491, 24.495], [8.706, 10.599, 20.892], [4.048, 5.371, 20.143], [3.116, 1.792, 18.665], [2.147, 1.73, 22.674], [9.879, 6.988, 24.444], [0.669, 10.245, 20.045], [8.509, 3.494, 22.967], [3.264, 10.481, 22.972], [5.747, 10.593, 20.532], [9.578, 8.826, 20.329], [4.209, 10.088, 14.79], [9.923, 5.242, 22.482], [2.152, 8.729, 22.681], [7.396, 5.247, 22.687], [2.148, 5.23, 22.676], [8.57, 2.79, 20.471], [9.881, 3.49, 24.438], [5.927, 8.738, 24.08], [3.264, 3.482, 22.967], [1.813, 9.003, 17.944], [5.193, 5.265, 15.738], [0.334, 8.909, 11.442], [1.42, 7.108, 14.179], [5.086, 6.215, 13.313], [4.672, 1.801, 17.409], [7.177, 8.669, 19.296], [0.802, 3.334, 14.259], [3.868, 2.268, 15.665], [3.27, 7.074, 16.806], [5.724, 10.672, 16.911], [6.18, 1.233, 14.353], [7.031, 5.125, 17.868], [6.056, 3.128, 16.869], [5.958, 1.377, 11.861], [7.941, 0.857, 18.232], [3.822, 3.712, 11.52], [8.698, 3.345, 17.342], [7.662, 8.947, 12.819], [2.011, 1.954, 15.376], [5.695, 2.448, 19.398], [1.836, 3.327, 18.577], [9.922, 9.895, 13.45], [8.989, 6.795, 15.623]]}, "run_times": ["melt and quench of 2 cells with the learned potential PET-MAD, 64 runs (168 atoms): 3,238 to 5,884 s each on 4 vCPUs (AMD EPYC, Intel Xeon).", "r²SCAN relaxation, 128 runs (168 atoms): 125 to 979 s each on 16 vCPUs (AMD EPYC, Intel Xeon).", "HSE06 single point, 4 runs (168 atoms): 448 to 914 s each on 16 vCPUs (AMD EPYC, Intel Xeon)."]}